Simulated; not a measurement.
{"fragment": "CH3CH(CH3)CH3", "formula": "C4H10", "covered_by": "Al(CH3)*, 6 in the cell, or 4.4 a nm²", "face": "γ-TiAl(110)", "about": "Part of a network of reactions for the thermal atomic layer deposition of TiAl on itself. The slab was cut from the crystal at rev-vdW-DF2's lattice (a = 2.808, c = 4.064 Å), and is 8.4 Å thick, with its lowest 57% of atoms held and Al outermost. Its indices are those of the usual four-atom cell, whose a is √2 times that one. In rev-vdW-DF2 it had the lowest surface energy, by only 1 to 3%, of 8 endings of 5 low-index faces that aren't polar, each in its smallest cell, at chemical potentials midway between those of the film's equilibria with its two neighbouring solids. In rev-vdW-DF2's tests of this slab with Cl, CO and an adatom, a finer k-mesh than the energies' moved an energy of adsorption by up to 0.02 eV (1.3%), a wider cell (where the site was the same) by 0.02 eV (1.4%), and more held layers by 0.09 eV (6.0%), where the percentages are of those energies' mean size. The film is taken to be this form of the crystal, though it may grow in another, or be amorphous. The clean slab has no moment in rev-vdW-DF2, but r²SCAN+rVV10 has a magnetic state that is 5 meV an atom lower, which isn't used.", "method": "Plane-wave PAW DFT in our DFT code. rev-vdW-DF2 made the structures and vibrations, from starts that learned potentials proposed, and r²SCAN+rVV10, optB88-vdW and RPBE are single points on those structures. optB88-vdW is close kin to rev-vdW-DF2, so their agreement shows little. RPBE has no dispersion, so it binds large fragments too weakly, to the slab and to each other. A star marks what is adsorbed. Energies are electronic, with no zero-point energy unless they say so. PET-MAD ran with D3 dispersion. The slab is Al48Ti36, with its lowest 48 atoms held, in a cell of 1.37 nm² by 30 Å, with a dipole correction. Its k-mesh is 2×2 shifted for structures and 3×3 for energies, which are extrapolated from a Gaussian smearing of 0.2 eV. Each energy had a search for lower electronic states. rev-vdW-DF2's also tested for a magnet, and the other methods have spin only where it found one. In a bond or a structure the slab's atoms are marked (s) and the layer's (l), and z is from the slab's highest atom under the layer alone. Atoms count as bonded within 1.22 times the sum of their covalent radii plus 0.1 Å, and hollows of different stacking aren't told apart. Wavenumbers are with the slab held still, so by the reduced mass the stretch of a bond to one of its atoms is too low, by up to about half where that atom is much the lighter. The layer is held still too, so the stretch of a heavy atom's bond to one of its light atoms can be several times too low. The layer's copies are spectators, and whatever the equation names is added to them. Every structure has that same count, which stay whole on the slab but are arranged anew, and its energy is taken against the layer alone, as its own search arranged it, which needn't be the lowest way. What is added can squeeze the spectators into the rest of a small cell, which can cost more than on a wide face at this coverage. Only a metal atom that is added, bare or in a complex, may bond to spectators, and not if one of its ligands is their like. Any other bond to one counts as another species, and so as another step. Whether such a layer would form, or last at a process's temperature, isn't tested here.", "the_layer_alone_in_rev-vdW-DF2": {"copies_by_their_bonds": {"Al to 4 Al and 1 Ti": 6}}, "known_errors": ["Against 9 binding energies of H, O and small molecules on Ru, Rh and Ir, derived from measurements, the mean absolute error was 0.33 eV (29% of the mean size) in rev-vdW-DF2, 0.49 (43%) in r²SCAN+rVV10, 0.33 (29%) in optB88-vdW and 0.29 (25%) in RPBE. In rev-vdW-DF2, all of them were too strong. RPBE's error is mostly that of NH₃ and two alkanes, which it binds too weakly or not at all. In rev-vdW-DF2, 7 differences between them of over 0.2 eV (0.61 on average) were 25% off, and 100% had the right sign. So rev-vdW-DF2 missed our pass mark (0.2 eV and 25%, with differences under 50% off and 85% right in sign). Trends between faces are barely tested. No measured case had a halogen, a precursor or a large ligand, or was on Mo or a compound.", "That check is of clean faces. Among spectators only two values were checked, water's binding among O on Ru and CO's barrier to burning among O on Rh (with 0.44 of a layer, against the measured 0.5), and the mean absolute error was 0.18 eV (20% of the mean size) in rev-vdW-DF2, 0.33 (37%) in r²SCAN+rVV10, 0.18 (21%) in optB88-vdW and 0.27 (30%) in RPBE. These are too few for a pass.", "A lower arrangement may exist. A fragment that is no step's reactant has seldom had such a start.", "Of 161 random states and tops on covered faces, a search twice as long from another seed found one lower by over 0.1 eV for 29 (18%), by 1.12 eV at most, and only a higher one for 25. It found one for 1 of the 2 that had none.", "In 14 random cases with no spin in the narrower cells, VASP's r²SCAN+rVV10 gave the saddles' heights over their two ends within 0.008 eV of this program's on average (1.0% of their mean size), and 0.04 eV at worst."], "search": "The learned potential PET-MAD relaxed 68 starts, and then 32 changes to the lowest. Another learned potential relaxed the lowest again. DFT relaxed 5 of the proposed structures.", "reaction": "CH3CH(CH3)CH3(g) → CH3CH(CH3)CH3*", "its_energy_eV": {"covered": {"rev-vdW-DF2": -0.33, "r²SCAN+rVV10": -0.31, "optB88-vdW": -0.47, "RPBE": 0.44, "range": "0.91 eV, 235% of their mean size (0.16 eV without RPBE)", "signs": "differ, but only by RPBE's"}, "clean": {"rev-vdW-DF2": -0.32, "r²SCAN+rVV10": -0.31, "optB88-vdW": -0.4, "RPBE": 0.15}}, "rise_from_the_clean_face_eV": {"rev-vdW-DF2": -0.01, "r²SCAN+rVV10": 0.0, "optB88-vdW": -0.07, "RPBE": 0.29, "range": "0.36 eV, of values near zero (0.07 eV without RPBE)", "signs": "differ, but only by RPBE's"}, "in_rev-vdW-DF2": {"bonded": "it lies clear of the slab", "bonded_on_the_clean_face": "no bond to the slab", "bonds_to_the_slab_Å": "none, and the nearest contact is 3.27 Å", "own_bonds_Å": {"C1–C5": 1.53, "C5–C7": 1.53, "C5–C11": 1.53}, "bader_charge_e": -0.03, "bader_charges_e": {"C1": 0.02, "C5": 0.09, "C7": 0.02, "C11": 0.02}, "work_function_eV": {"the_layer_alone": 4.02, "with_it": 3.97}, "wavenumbers_cm-1": "34 47 55 63 88 104 217 258 261 358 361 424 788 894 896 924 950 953 1156 1158 1168 1310 1313 1339 1347 1374 1421 1426 1429 1445 1453 1456 2909 2916 2922 2933 2973 2979 2989 2991 3000 3003", "to_the_nearest_spectators_Å": ["H13–H(l) 2.51", "H14–H(l) 2.52", "H8–C(l) 3.14"], "structure_Å": "C1 0.00 0.00 6.03; H2 0.85 0.15 6.71; H3 0.01 -1.05 5.70; H4 -0.92 0.16 6.61; C5 0.07 0.95 4.84; H6 0.05 1.99 5.23; C7 1.37 0.77 4.06; H8 1.44 -0.25 3.64; H9 1.44 1.47 3.21; H10 2.26 0.92 4.70; C11 -1.14 0.77 3.92; H12 -1.11 1.47 3.07; H13 -1.16 -0.25 3.50; H14 -2.09 0.93 4.46; H(l) -3.42 -1.31 3.68; H(l) -3.41 2.93 3.66; C(l) 3.91 -2.15 3.26"}, "run_times": ["a search for a fragment's layers with the learned potential PET-MAD (204 atoms): 15,503 s on 16 vCPUs (AMD EPYC).", "anneals by molecular dynamics, and relaxations with a learned potential, and not DFT (114 atoms): 126 s on one shared H100.", "relaxations with a learned potential, and not DFT, 2 runs (114 to 128 atoms): 1 to 2 s each on one shared H100.", "rev-vdW-DF2 relaxation of a slab in our DFT code, 9 runs (114 to 128 atoms): 99 to 488 s each on 16 vCPUs (AMD EPYC, Intel Xeon).", "rev-vdW-DF2 single point on a slab in our DFT code, with a search for lower electronic states, 4 runs (114 to 128 atoms): 29 to 551 s each on 16 vCPUs (AMD EPYC).", "a search for a fragment's poses with the learned potential PET-MAD (98 atoms): 537 s on 16 vCPUs (AMD EPYC).", "a search for a fragment's poses among spectators with the learned potential PET-MAD (128 atoms): 947 s on 16 vCPUs (AMD EPYC).", "r²SCAN+rVV10 single point on a slab in our DFT code, with a search for lower electronic states, 2 runs (114 to 128 atoms): 285 to 630 s each on 16 vCPUs (Intel Xeon).", "optB88-vdW single point on a slab in our DFT code, with a search for lower electronic states, 2 runs (114 to 128 atoms): 143 to 191 s each on 16 vCPUs (Intel Xeon).", "RPBE single point on a slab in our DFT code, with a search for lower electronic states, 2 runs (114 to 128 atoms): 51 to 109 s each on 16 vCPUs (Intel Xeon).", "rev-vdW-DF2 force constants of an adsorbate by finite differences in our DFT code, 3 runs (128 atoms): 487 to 1,281 s each on 16 vCPUs (AMD EPYC, Intel Xeon)."]}